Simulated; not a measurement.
{"material": "amorphous SiO₂/largely crystalline HfO₂ with an oxide layer of 50% Nb and 50% Tb", "family": "dipole layers between amorphous silica and largely crystalline hafnia", "design": {"dopant": "Nb", "codopant": "Tb", "share": 50}, "added_cations_1e14_per_cm2": {"Nb": 3.63, "Tb": 3.63}, "method": "Learned potentials made this structure. NEP89 quenched the two films, and PET-MAD relaxed them, and then, with every mass set to 25 u, melted the middle of the stack at 5000 K, held it at 3200 K for 4.5 ps, cooled it to 1400 K in 9 ps and then to 100 K, and relaxed it. r²SCAN in our DFT code at 500 eV (PAW, Γ point, dipole correction) then relaxed it for up to 12 steps, towards 0.12 eV/Å. Atoms tagged 0 stayed where the potentials put them, and those tagged 2 moved as one body. The undoped stacks' and crystalline oxides' values were calculated beforehand in our DFT code, with the same PAW files. A threshold shift is the vacuum step of a blank, which is the same stack with a layer of HfO₂, less this stack's. The learned potential is poor for open 4f shells, so it melted Y in place of Tb, and only the DFT relaxation tells the two apart. There Tb is trivalent, with its 4f electrons held in the core, so their levels are left out of the gap.", "check_against_measurements": "This method missed its check: for six elements, differences between mean shifts were 0.32 V off, where 0.25 was allowed and predicting no change gives 0.44. That supports a large change's direction, and not its size. The other quantities are unchecked. No measured shift was compared for Nb. No measured shift was compared for Tb.", "limits": "There is no silicon channel, gate metal or fixed charge, and the layer was put at the interface by hand. The potentials have no explicit long-range electrostatics. PET-MAD's energies favour large dipoles more than r²SCAN's do, so it probably exaggerates differences between layers. The slab's free faces can set its gap. The melt's height is fixed by an assumed volume for each oxide, which the added thickness mostly repeats.", "note": "This is one small glass. Its step scatters from glass to glass by 0.6 to 1.2 V, depending on the layer, so only the mean of many is a prediction. A state's shares are as our DFT code divides it among the atoms, and another division would give other shares.", "caution": "Some of these results are doubtful; see the notes after them.", "zero_of_the_shifts": "The blank only adds HfO₂ to HfO₂, which should shift nothing, yet its vacuum step lies 0.26 ± 0.05 V from that of the stack with no layer, for an unknown cause. So the zero of these shifts is unsure by about that much, and those from the blank were mostly more negative than the measured ones. This layer's mean shift is negative from the blank and positive from the stack with no layer, so the calculation doesn't show which way it moves a threshold.", "threshold_shift_of_all_cells_V": {"mean": -0.138, "standard_error": 0.072, "cells": 128, "mean_from_the_stack_with_no_layer": 0.127}, "r2SCAN": {"vacuum_step_hafnia_less_silica_eV": -1.354, "slab_gap_eV": 3.783, "highest_filled_state_shares": {"O": 0.95, "Si": 0.0, "Hf": 0.04, "Nb": 0.0, "Tb": 0.0}, "lowest_empty_state_shares": {"O": 0.34, "Si": 0.01, "Hf": 0.05, "Nb": 0.6, "Tb": 0.01}, "threshold_shift_V": -0.422, "largest_force_left_eV_per_angstrom": 0.086, "dopants": {"Nb": {"effective_coordination_number": 4.18, "oxygen_bond_angstrom": 1.895, "share_of_its_oxygens_on_Si": 0.28, "share_of_its_oxygens_on_Hf": 0.39}, "Tb": {"effective_coordination_number": 4.76, "oxygen_bond_angstrom": 2.253, "share_of_its_oxygens_on_Si": 0.39, "share_of_its_oxygens_on_Hf": 0.33}}, "Si_O_Si_bridges": 41, "oxygens_on_one_Si": 14, "O_O_bonds": 0}, "structure_from_the_learned_potentials": {"cell_angstrom": [10.5, 10.5, 30.0], "elements": "O O Si O Si Si Si O O O O Si O O O O O O O Si O Si O Si O Si Si O O Si O Si O O O O O Si O O Si O Si Si O O Si O O O O Si Si O O O Si O Si O O O O O O O O Si O Si Si O O O O O Hf O O Hf Hf Hf O O Hf O O O O O Hf O O Hf Hf Hf Hf O O O O O Hf O Hf O O O Hf O O O O O O O Hf Hf Hf Hf Hf O Hf Hf O O O O O O Hf O O Hf O O O Hf O O Hf O O O Nb Nb O O O O Nb Nb O O O O O O O O O O Tb Tb Tb O O Tb", "tags": "101011100100100101101010100100100100001110111010000001001110011101100010112121111111211222211212121111211221211222221111112121111111211112211111111111111111111111111111", "positions_angstrom": [[3.426, 1.318, 10.081], [4.858, 1.587, 7.703], [4.337, 7.885, 10.079], [4.294, 5.002, 6.781], [8.558, 1.155, 11.109], [2.869, 1.314, 11.598], [2.257, 8.994, 12.189], [9.667, 4.363, 6.186], [8.791, 8.791, 8.329], [2.188, 2.668, 12.138], [9.619, 6.216, 7.849], [8.195, 3.984, 6.806], [9.786, 6.101, 12.324], [8.882, 0.385, 5.234], [7.023, 5.058, 6.45], [10.002, 4.554, 10.223], [2.601, 3.229, 5.97], [4.076, 0.915, 12.608], [8.222, 2.698, 10.787], [2.325, 1.642, 6.07], [3.3, 8.695, 13.485], [7.65, 1.052, 6.08], [1.866, 0.055, 11.909], [9.894, 7.629, 8.585], [5.543, 8.988, 10.189], [5.708, 5.776, 7.038], [1.197, 8.036, 6.31], [7.098, 0.42, 11.257], [0.794, 8.129, 7.907], [0.125, 5.529, 6.755], [3.026, 8.406, 10.897], [8.999, 10.402, 8.335], [2.305, 1.253, 7.674], [2.133, 6.228, 18.29], [0.942, 1.291, 5.328], [7.701, 0.554, 7.632], [5.988, 5.991, 8.626], [3.509, 1.893, 8.58], [9.479, 0.486, 15.126], [4.917, 6.556, 10.86], [6.684, 10.002, 18.434], [0.524, 9.231, 5.457], [6.601, 9.4, 11.367], [4.051, 1.36, 14.186], [5.025, 4.085, 10.555], [8.339, 3.732, 8.403], [0.185, 5.818, 10.941], [3.242, 3.494, 8.59], [4.696, 9.592, 7.146], [5.389, 7.23, 6.376], [7.774, 2.646, 6.027], [4.857, 0.524, 6.445], [4.173, 8.086, 7.054], [7.437, 5.189, 10.517], [3.883, 7.493, 8.548], [3.593, 0.827, 5.461], [8.477, 4.052, 9.983], [10.05, 8.721, 16.652], [5.859, 5.367, 10.126], [1.544, 5.079, 7.415], [6.196, 0.616, 5.547], [4.754, 2.791, 14.13], [7.627, 9.832, 17.084], [10.214, 7.246, 10.153], [0.556, 6.672, 5.689], [9.262, 0.438, 9.818], [1.732, 5.668, 11.2], [10.387, 0.167, 5.814], [2.803, 8.039, 6.193], [2.924, 4.26, 7.185], [4.858, 9.158, 14.018], [10.269, 0.291, 7.425], [7.68, 2.703, 20.28], [8.525, 0.924, 21.933], [6.138, 4.572, 22.942], [4.253, 2.921, 16.855], [1.864, 6.318, 23.919], [2.625, 6.381, 22.06], [2.206, 3.0, 18.32], [1.552, 6.379, 20.225], [6.686, 5.946, 18.503], [2.724, 1.409, 17.183], [2.82, 7.922, 16.399], [8.54, 8.176, 21.854], [9.549, 1.069, 23.697], [5.09, 6.341, 21.494], [10.089, 9.896, 19.131], [6.137, 1.071, 22.949], [8.335, 2.819, 24.043], [3.193, 8.07, 23.88], [7.026, 6.324, 22.324], [7.644, 6.186, 20.371], [10.189, 2.874, 19.521], [1.864, 9.815, 23.922], [4.124, 8.082, 22.046], [7.027, 2.82, 22.324], [1.625, 2.839, 20.286], [8.333, 6.314, 24.039], [7.962, 7.519, 18.226], [6.601, 5.822, 16.473], [3.836, 5.356, 16.23], [0.63, 8.181, 20.586], [9.55, 4.57, 23.684], [0.78, 1.052, 17.014], [3.708, 4.533, 18.2], [3.189, 1.068, 23.87], [0.112, 2.812, 22.98], [2.694, 10.068, 18.221], [7.027, 9.822, 22.327], [8.554, 4.493, 21.958], [0.676, 4.665, 20.834], [8.332, 9.816, 24.05], [0.111, 6.317, 22.983], [0.111, 9.815, 22.992], [6.136, 8.071, 22.951], [0.824, 4.565, 24.757], [4.14, 4.575, 22.04], [4.108, 1.078, 21.992], [5.374, 4.196, 15.359], [9.242, 4.59, 20.004], [3.736, 8.139, 18.185], [4.324, 5.47, 13.757], [9.549, 8.07, 23.692], [9.138, 8.111, 19.823], [3.191, 4.571, 23.869], [3.058, 1.172, 20.236], [5.094, 2.827, 21.515], [2.612, 9.789, 22.041], [8.701, 8.129, 14.045], [8.196, 4.45, 18.219], [6.896, 2.655, 18.289], [5.107, 9.82, 21.475], [0.823, 1.07, 24.766], [9.251, 1.138, 19.99], [4.723, 6.406, 18.5], [10.116, 6.343, 19.25], [6.951, 3.133, 16.301], [1.863, 2.817, 23.917], [0.822, 8.064, 24.764], [7.565, 9.814, 19.882], [1.724, 9.948, 20.113], [3.147, 4.565, 20.184], [0.637, 1.026, 20.799], [2.636, 2.873, 22.105], [3.425, 6.719, 14.942], [9.627, 0.077, 16.871], [2.614, 1.392, 15.012], [5.612, 4.118, 18.835], [4.834, 0.066, 14.837], [9.762, 3.379, 14.923], [8.385, 4.394, 15.612], [9.43, 7.928, 12.46], [7.966, 8.482, 11.359], [9.273, 6.044, 15.948], [5.53, 8.897, 18.231], [3.122, 8.138, 20.111], [0.783, 8.446, 12.566], [1.674, 6.379, 14.664], [5.94, 0.934, 18.505], [9.53, 1.04, 12.362], [7.187, 4.636, 14.269], [5.87, 9.155, 12.784], [7.697, 7.783, 16.043], [3.436, 4.562, 11.905], [0.689, 6.907, 16.641], [5.224, 7.952, 15.014], [8.631, 1.425, 18.039], [0.275, 1.728, 13.916]]}, "structure_after_r2SCAN": {"cell_angstrom": [10.5, 10.5, 30.0], "elements": "O O Si O Si Si Si O O O O Si O O O O O O O Si O Si O Si O Si Si O O Si O Si O O O O O Si O O Si O Si Si O O Si O O O O Si Si O O O Si O Si O O O O O O O O Si O Si Si O O O O O Hf O O Hf Hf Hf O O Hf O O O O O Hf O O Hf Hf Hf Hf O O O O O Hf O Hf O O O Hf O O O O O O O Hf Hf Hf Hf Hf O Hf Hf O O O O O O Hf O O Hf O O O Hf O O Hf O O O Nb Nb O O O O Nb Nb O O O O O O O O O O Tb Tb Tb O O Tb", "tags": "101011100100100101101010100100100100001110111010000001001110011101100010112121111111211222211212121111211221211222221111112121111111211112211111111111111111111111111111", "positions_angstrom": [[3.423, 1.304, 10.06], [4.858, 1.587, 7.703], [4.368, 7.882, 10.069], [4.294, 5.002, 6.781], [8.573, 1.182, 11.101], [2.821, 1.294, 11.554], [2.261, 8.994, 12.134], [9.667, 4.363, 6.186], [8.791, 8.791, 8.329], [2.149, 2.638, 12.111], [9.619, 6.216, 7.849], [8.195, 3.984, 6.806], [9.812, 6.076, 12.296], [8.882, 0.385, 5.234], [7.023, 5.058, 6.45], [10.03, 4.526, 10.198], [2.601, 3.229, 5.97], [4.055, 0.893, 12.528], [8.198, 2.715, 10.782], [2.325, 1.642, 6.07], [3.306, 8.748, 13.438], [7.65, 1.052, 6.08], [1.836, 0.03, 11.826], [9.894, 7.629, 8.585], [5.555, 9.006, 10.156], [5.708, 5.776, 7.038], [1.197, 8.036, 6.31], [7.123, 0.432, 11.262], [0.794, 8.129, 7.907], [0.125, 5.529, 6.755], [3.046, 8.387, 10.868], [8.999, 10.402, 8.335], [2.305, 1.253, 7.674], [2.112, 6.244, 18.105], [0.942, 1.291, 5.328], [7.701, 0.554, 7.632], [5.988, 5.991, 8.626], [3.509, 1.893, 8.58], [9.318, 0.486, 14.971], [4.961, 6.567, 10.849], [6.623, 10.024, 18.27], [0.524, 9.231, 5.457], [6.624, 9.409, 11.331], [4.053, 1.43, 14.07], [5.081, 4.077, 10.537], [8.339, 3.732, 8.403], [0.218, 5.782, 10.927], [3.242, 3.494, 8.59], [4.696, 9.592, 7.146], [5.389, 7.23, 6.376], [7.774, 2.646, 6.027], [4.857, 0.524, 6.445], [4.173, 8.086, 7.054], [7.478, 5.223, 10.503], [3.883, 7.493, 8.548], [3.593, 0.827, 5.461], [8.49, 4.058, 9.979], [10.017, 8.761, 16.532], [5.894, 5.377, 10.127], [1.544, 5.079, 7.415], [6.196, 0.616, 5.547], [4.649, 2.909, 13.91], [7.567, 9.868, 16.926], [10.238, 7.225, 10.144], [0.556, 6.672, 5.689], [9.269, 0.456, 9.806], [1.766, 5.623, 11.171], [10.387, 0.167, 5.814], [2.803, 8.039, 6.193], [2.924, 4.26, 7.185], [4.864, 9.227, 13.968], [10.269, 0.291, 7.425], [7.661, 2.772, 20.06], [8.49, 0.982, 21.712], [6.111, 4.62, 22.717], [4.228, 2.94, 16.697], [1.836, 6.366, 23.694], [2.603, 6.421, 21.846], [2.128, 3.064, 18.109], [1.517, 6.414, 20.028], [6.624, 5.981, 18.32], [2.673, 1.447, 17.038], [2.747, 7.945, 16.221], [8.511, 8.204, 21.625], [9.521, 1.117, 23.471], [5.071, 6.388, 21.264], [10.043, 9.959, 18.933], [6.109, 1.119, 22.724], [8.307, 2.867, 23.818], [3.165, 8.118, 23.655], [6.999, 6.372, 22.098], [7.633, 6.207, 20.149], [10.165, 2.92, 19.295], [1.836, 9.863, 23.697], [4.098, 8.13, 21.831], [6.999, 2.868, 22.099], [1.588, 2.891, 20.085], [8.305, 6.362, 23.814], [7.887, 7.557, 18.029], [6.531, 5.836, 16.301], [3.822, 5.394, 16.067], [0.577, 8.214, 20.366], [9.523, 4.618, 23.458], [0.735, 1.096, 16.712], [3.67, 4.564, 18.008], [3.161, 1.116, 23.644], [0.084, 2.86, 22.755], [2.613, 10.076, 18.026], [6.999, 9.87, 22.102], [8.528, 4.54, 21.734], [0.617, 4.712, 20.632], [8.304, 9.864, 23.824], [0.083, 6.365, 22.758], [0.083, 9.863, 22.767], [6.108, 8.119, 22.725], [0.796, 4.613, 24.531], [4.117, 4.621, 21.826], [4.076, 1.13, 21.76], [5.377, 4.269, 15.18], [9.21, 4.63, 19.77], [3.684, 8.163, 17.997], [4.391, 5.586, 13.634], [9.521, 8.118, 23.467], [9.094, 8.148, 19.588], [3.163, 4.619, 23.643], [3.028, 1.233, 19.978], [5.073, 2.875, 21.288], [2.585, 9.847, 21.816], [8.733, 8.169, 13.931], [8.164, 4.474, 17.951], [6.82, 2.674, 18.082], [5.077, 9.866, 21.253], [0.796, 1.118, 24.54], [9.222, 1.2, 19.785], [4.681, 6.441, 18.32], [10.09, 6.38, 18.994], [6.875, 3.133, 16.11], [1.835, 2.865, 23.692], [0.795, 8.112, 24.539], [7.516, 9.832, 19.701], [1.671, 9.981, 19.911], [3.1, 4.599, 19.987], [0.608, 1.077, 20.593], [2.619, 2.908, 21.888], [3.378, 6.763, 14.789], [9.555, 0.103, 16.701], [2.625, 1.438, 14.89], [5.577, 4.159, 18.66], [4.869, 0.166, 14.749], [9.775, 3.422, 14.926], [8.358, 4.429, 15.538], [9.455, 7.909, 12.355], [7.97, 8.475, 11.277], [9.187, 6.111, 15.791], [5.466, 8.93, 18.063], [3.074, 8.169, 19.914], [0.814, 8.401, 12.511], [1.657, 6.339, 14.503], [5.888, 0.959, 18.356], [9.584, 1.096, 12.319], [7.21, 4.662, 14.14], [5.886, 9.159, 12.745], [7.574, 7.834, 15.843], [3.478, 4.489, 11.902], [0.608, 6.912, 16.496], [5.218, 8.041, 14.991], [8.577, 1.476, 17.847], [0.287, 1.758, 13.953]]}, "notes_on_the_results": {"known_limit": "Where our DFT code holds a lanthanide's 4f shell in the core, it uses pslibrary's PAW files with an added f projector. That projector was set by agreement with VASP, so a repeat in VASP isn't wholly independent. "}, "run_times": ["melt and quench of 2 cells with the learned potential PET-MAD, 64 runs (168 atoms): 2,110 to 5,756 s each on 4 vCPUs (AMD EPYC, Intel Xeon).", "r²SCAN relaxation in our DFT code, 128 runs (168 atoms): 141 to 1,227 s each on 16 vCPUs (AMD EPYC, Intel Xeon).", "HSE06 single point in our DFT code, 4 runs (168 atoms): 643 to 1,823 s each on 16 vCPUs (AMD EPYC, Intel Xeon)."]}